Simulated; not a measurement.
{"formula": "Ni3N", "space_group": "P6_322", "property": "dilute substitutional solute", "of": {"solute": "Bi"}, "method": {"name": "r²SCAN supercell, relaxed in a fixed cell and corrected for its strain", "program": "dft", "known_error": "In pure non-magnetic metals, plain r²SCAN missed 22 measured heats of solution by 0.13 eV on average and up to 0.5, 32 changes of volume by 0.6 Å³ and up to 3.8, with transition metals' the worst, and 18 bindings with a vacancy by 0.07 eV and up to 0.2, and all three heats at saturation were 0.3 to 0.7 eV too high; no compound was checked."}, "notes": ["One atom of Bi took the place of one of Ni or N in a supercell of 96 atoms that repeats every 10.1 Å, and the atoms were relaxed in the fixed cell. Each of two unlike sites was calculated."], "structure": {"cell": {"a": 4.574, "c": 4.238}, "sites": [["Ni", "6g", 0.329, 0, 0], ["N", "2c", "1/3", "2/3", 0.25]], "relaxed_in": "r²SCAN", "starting_structure": "a calculated one from the Materials Project"}, "values": {"replaces": "Ni", "heat_of_solution_from_its_element_eV": 3.48, "chemical_potential_of_the_replaced_atom_for_that_heat_from_its_element_eV": 0.0, "heat_of_solution_at_saturation_eV": 3.48, "change_of_volume_Å3_per_solute_atom": 16.2}, "ground_state": {"method": "r²SCAN", "program": "dft", "energy_above_hull_meV_per_atom": 31, "magnetic_order": "none"}, "notes_on_the_results": {"notes": ["Its heat of solution on Ni is 3.48 eV, counted from rhombohedral Bi (space group R-3m). By these energies the host lies above a mixture of other phases, and so can't grow in equilibrium. The conditions that those would set stand in for its growth, with a chemical potential, counted from the element at 0 K, of 0.00 eV for Ni. Those conditions are richer in its gas than 1 bar at 1000 K, so that limit isn't kept here. The heat would be 4.75 eV on N. None of the compounds of Bi that were calculated would form first in that growth, so the heat at saturation is the same. The higher the heat at saturation, the less dissolves. The host lies 27 meV per atom above its competing phases of other formulas, and is taken as level with them for the chemical potentials, which is a convention: setting them by the host and some of those phases could move a heat by many times that much.", "With the Bi on Ni, relaxing moves the nearest atoms: 2 N by 0.40 Å outwards. The Bi ends 0.39 Å off the site, and as nearest neighbours has 2 N at 2.45 Å and 10 Ni at 2.52 to 2.88 Å. By the cell's stress and the host's bulk modulus, each atom of Bi would swell the crystal by 16.2 Å³, or 169% of a mean atom's volume. For the fixed cell's strain, 0.14 eV has been taken off its energy there. For a large misfit, larger cells changed the heats by up to 0.2 eV in our three tests, and may change them by more. This state has no moments, and no run started with one on the solute.", "On N the Bi would change the volume by +24.8 Å³, and has 6 Ni at 2.38 Å.", "No site between the atoms was calculated. Each cell was relaxed again after the Bi had been pushed 0.3 Å off its place, so that no symmetry could hold it. That gained no more than 0.02 eV. A lower form may still have been missed. Zero-point motion and the entropy of vibrations are left out."]}, "run_times": {"this_property": ["Choice of a supercell: 2 s on 16 vCPUs (Intel Xeon).", "r²SCAN single point (8 atoms, 2,112 k-points): 45 s on 16 vCPUs (AMD EPYC).", "r²SCAN single point, 6 runs: from 31 s (8 atoms, 2,112 k-points) to 11 min (96 atoms, 176 k-points) on 16 vCPUs (AMD EPYC), summing to 24 min.", "r²SCAN relaxation in a fixed cell, 6 runs (96 atoms, 3×3×3 k-mesh): from 81 s (5 steps) to 4.4 min (7 steps) on 16 vCPUs (AMD EPYC), summing to 19 min.", "Together these used 12 vCPU-hours.", "Its runs, timed or not, include those on the perfect crystal, but not any shared ones behind its elements' energies and its competing phases."]}}